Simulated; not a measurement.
{"formula": "AlN", "space_group": "P6_3mc", "property": "point defect", "of": {"defect": "C on Al's site"}, "method": {"name": "DD-RSH-CAM supercell at one k-point, with the atoms relaxed from where r²SCAN left them after a search in PBEsol, and corrected for its size, with r²SCAN's changes of energy in a larger supercell of 156 atoms", "program": "VASP 6.6.1, with our DFT code for the band gap and the permittivities, and pydefect 0.10.1 for the correction", "known_error": "This sort of defect wasn't checked systematically, but donors' levels deeper than 0.1 eV were 0.4 eV from measured ones on average, and anion vacancies' 0.2 eV; those tests had no larger supercell and no relaxation in the hybrid. This method failed a later check on impurities of many sorts, though it would have passed without the cases in Ge. It missed 6 of 24 measured levels, and we allowed at most a fifth. With each missed one put at a band edge, it was off by 19% of the gap on average, and a guess of mid-gap by 28%. That leaves out 82 more, which it hadn't settled or hadn't been run for. Of the 17 in hosts other than Ge it missed 3, and was off by 14%, against that guess's 25%."}, "notes": ["Charges from +1 to −1 were calculated, in a supercell of 64 atoms whose images lie 9.6 Å apart. There, at one mean-value k-point, away from Γ, VASP relaxed ten defect structures with PBEsol, and then, with r²SCAN, the best at each charge that the defect held. A relaxation stops, often at its first step in the second functional, once it is predicted to gain under 4 meV more in the first or 8 meV in the second, and that gain is counted. One that runs out of steps may have up to 50 meV left. The size correction (after Kumagai and Oba) uses a static permittivity of 7.7 to 9.1 by axis.", "Only the nearest neighbours are listed, so longer bonds may be left out.", "The remaining notes are on the crystal's structure and ground state.", "The gap in r²SCAN is typically 20 to 30% too narrow, by our tests."], "caution": "The crystal's structure or ground state is in some doubt; see the notes after the results.", "values": {"host_band_gap_eV": 6.47, "stable_charges": [1, 0, -1], "transition_levels": [{"charges": "+1/0", "above_valence_band_eV": 4.53, "below_conduction_band_eV": 1.94}, {"charges": "0/-1", "above_valence_band_eV": 4.8, "below_conduction_band_eV": 1.67}], "capture_of_a_carrier": {"charge_before": 0, "captures": "hole", "zero_phonon_line_eV": 4.53, "relaxation_energy_eV": 1.4, "mean_phonon_energy_meV": 80, "huang_rhys_factor": 17.6, "classical_barrier_to_nonradiative_capture_eV": 1.74, "emission_peak_if_radiative_eV": 3.12, "emission_width_at_300_K_eV": 0.82}}, "structure": {"cell": {"a": 3.107, "c": 4.979}, "sites": [["Al", "2b", "1/3", "2/3", 0], ["N", "2b", "1/3", "2/3", 0.3816]], "relaxed_in": "r²SCAN", "starting_structure": "a measured one from the Crystallography Open Database"}, "ground_state": {"method": "r²SCAN", "program": "our DFT code", "energy_above_hull_meV_per_atom": 0, "magnetic_order": "none"}, "notes_on_the_results": {"notes": ["VASP then relaxed the perfect cell and three of the defect's structures in DD-RSH-CAM, on the same lattice. The perfect cell's atoms hardly moved. The valence-band top is the perfect cell's highest level, moved by r²SCAN's step from its k-point to the true top, and the gap of 6.5 eV is DD-RSH-CAM's by our DFT code. DD-RSH-CAM's share of exact exchange falls from 100% at short range to 24% at long range, which is the inverse of the crystal's electronic permittivity, and is half way between at 0.3 Å.", "With r²SCAN, VASP also relaxed the states that are stable or nearly so in a larger supercell, of 156 atoms whose images lie 12.3 Å apart, and corrected them likewise. That changed their energies by −0.01 eV at +1, +0.03 eV at 0 and +0.02 eV at −1. DD-RSH-CAM wasn't run in that cell, and its energies at those charges are given the same changes.", "As the Fermi level rises through the gap, the defect's charge goes from +1 to 0, then −1. (+1/0) lies 4.53 eV above the valence-band top and 1.94 eV below the conduction-band bottom. (0/−1) lies 4.80 eV above the valence-band top and 1.67 eV below the conduction-band bottom.", "Counting from the valence-band top, the study from r²SCAN's energies, in HSE06's gap of 5.6 eV, has (+1/0) at 3.89 eV; (0/−1) at 4.13 eV. That puts (+1/0) 1.71 eV and (0/−1) 1.47 eV below HSE06's conduction-band bottom.", "At a charge of +1, it has 4 N at 1.57 Å, where Al had 4 N at 1.89 Å. At a charge of 0, with one unpaired electron and 79% of the atoms' spin on one C, it has 3 N at 1.48 Å, where Al had 4 N at 1.89 Å, and lies 0.6 Å off the site. At a charge of −1, it has 3 N at 1.57 Å, where Al had 4 N at 1.89 Å, and lies 1.0 Å off the site.", "The defect's own relaxation in DD-RSH-CAM gained 0.00 eV at +1, 0.01 eV at 0 and 0.01 eV at −1.", "At a charge of 0 the defect can capture a hole from the valence-band top, which frees 4.53 eV. The atoms then move, by 3.6 amu^½ Å in mass-weighted distance, and give 1.40 eV to phonons, so the emission peaks at 3.12 eV. Of that relaxation, 0.29 eV is the correction for the cell's size, mostly for the ions' polarisation beyond it. The motion and its forces are only those within the cell. By the forces that set off that motion, the phonons' mean energy is 80 meV, and so the Huang–Rhys factor is 18. That makes the band 0.79 eV wide at half its height in the cold, and 0.82 eV at 300 K. The two states' parabolas cross 1.7 eV up, which is the classical barrier to capture without light. Any error in DD-RSH-CAM's gap passes into these energies. Stiff modes rule the phonons' mean energy, so the Huang–Rhys factor is a lower bound. This hybrid's light wasn't checked against measurement.", "The remaining notes are on the crystal's structure and ground state.", "Only estimates put some other structures of this formula higher, so one may still be lower. They rest partly on a stored DFT result in our DFT code's r²SCAN, and partly on structures that a learned potential relaxed, and DFT didn't."]}, "run_times": {"this_property": ["Our DFT code, r²SCAN DFPT permittivity and Born charges with their ground state (4 atoms, 320 k-points, 320-point k-mesh for the density and further k-points of its own for the field's response): 12 s on 4 vCPUs (Intel Xeon).", "Our DFT code, RPA@r²SCAN dielectric matrix at one q-point with its ground state (4 atoms, 18 k-points, 374 empty bands, 150 eV screening cutoff): 3 s on 4 vCPUs (AMD EPYC).", "Our DFT code, DD-RSH-CAM single point (4 atoms, 144 k-points): 3 s on 16 vCPUs (AMD EPYC).", "Our DFT code, r²SCAN single point (4 atoms, 320 k-points): 4 s on 4 vCPUs (AMD EPYC).", "Our DFT code, HSE06 single point (4 atoms, 144 k-points): 3 s on 16 vCPUs (AMD EPYC).", "Our DFT code, r²SCAN single point with band energies (4 atoms, 600 k-points, bands at 4 k-points): 4 s on 4 vCPUs (AMD EPYC).", "Our DFT code, r²SCAN DFPT Γ-point phonons, permittivity and Born charges with their ground state (4 atoms, 320 k-points, 320-point k-mesh for the density and further k-points of its own for the field's response): 8 s on 4 vCPUs (Intel Xeon).", "pydefect, finite-size charge corrections, 15 runs: 2 to 4 s each on 4 vCPUs, summing to 34 s.", "Its runs, timed or not, include those on the perfect crystal, and the semilocal search for the defect's structures."]}}